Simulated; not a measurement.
{"series": "A free film of non-polar orthorhombic (Pbcn) HfO2 with (011) faces, at its crystal's own lattice, bare", "what_changes": "the thickness", "about": "These values are gathered from the members' own records, and the series may have further members that aren't given here. A pair of members is compared in the methods that have both. The methods disagree on it if two put it in opposite orders, each by more than any stated margin, and it's otherwise too close to tell if one is within that margin. Signs are counted likewise. A percentage is null where the mean size is within the margin. Agreement between methods doesn't show that they're right.", "quantities": [{"quantity": "the mean surface energy of its two faces, in J/m²", "methods_and_checks": ["Single points, in VASP unless another code is named, on r²SCAN+rVV10 structures that the learned potential PET-MAD searched, at 0 K with static nuclei. One-shot HSE06 is HSE06's energy and levels on r²SCAN+rVV10's orbitals, without self-consistency. r²SCAN+rVV10's bare surface energies, as means over Wulff shapes, against 17 measured on oxides, nearly all by calorimetry on powders: 28% off on average (our mark is 25%), and 7 are too large in size; the changes between them are 79% off (mark 50%), and 37 of 49 go the right way. This missed our marks. The measurements disagree too: monoclinic ZrO2 has 3.45 J/m² by its heat of solution (Radha et al., 2009), and 1.93 by that of adsorbing water (Drazin and Castro, 2015). r²SCAN+rVV10's shifts of the outer atoms, against 18 from diffraction on TiO2, Al2O3, MgO and ZnO: 64% off on average (our mark is 40%), and 12 are too large in size; 16 of 18 have the right sign. This missed our marks. A search with twice the effort, from another seed, found a lower form, by over 0.02 J/m², in 0 of 40 bare films that keep their phase. The largest gain was 0.00 J/m², or 0% of their mean surface energy. The records give the forms so found, but a film with no such start may have missed as much."], "members": [{"member": "3 layers", "note": "A film that we count as having left this phase is 0.40 J/m² lower in r²SCAN+rVV10. Any faces with which it leaves its phase are passed over, so its faces needn't be those that it has at other thicknesses.", "r²SCAN+rVV10": 2.222, "r²SCAN": 2.002, "PBEsol": 1.838, "LDA": 2.064, "one-shot HSE06": 1.848, "HSE06": 1.84}, {"member": "5 layers", "note": "A film that we count as having left this phase is 0.06 J/m² lower in r²SCAN+rVV10.", "r²SCAN+rVV10": 2.145, "r²SCAN": 1.916, "PBEsol": 1.77, "LDA": 1.99, "one-shot HSE06": 1.767, "HSE06": 1.76}, {"member": "7 layers", "r²SCAN+rVV10": 2.062, "r²SCAN": 1.848, "PBEsol": 1.689, "LDA": 1.871, "one-shot HSE06": 1.703, "HSE06": 1.699}, {"member": "8 layers", "r²SCAN+rVV10": 2.073, "r²SCAN": 1.857, "PBEsol": 1.699, "LDA": 1.882, "one-shot HSE06": 1.712, "HSE06": 1.708}, {"member": "12 layers", "r²SCAN+rVV10": 2.065, "r²SCAN": 1.848, "PBEsol": 1.691, "LDA": 1.874, "one-shot HSE06": 1.704}], "agreement": {"margin": 0.02, "all methods": {"on_each_member's_sign": {"agree": 5, "disagree": 0}, "on_each_pair's_order": {"agree": 7, "disagree": 0, "too_close_to_tell": 3}}, "r²SCAN against r²SCAN+rVV10": {"on_each_member's_sign": {"agree": 5, "disagree": 0}, "on_each_pair's_order": {"agree": 7, "disagree": 0, "too_close_to_tell": 3}, "mean_difference": -0.219, "mean_absolute_difference_as_percent_of_the_mean_size": 10.4, "mean_absolute_difference_in_changes_between_members_as_percent_of_their_mean_size": 8.5}, "PBEsol against r²SCAN+rVV10": {"on_each_member's_sign": {"agree": 5, "disagree": 0}, "on_each_pair's_order": {"agree": 7, "disagree": 0, "too_close_to_tell": 3}, "mean_difference": -0.376, "mean_absolute_difference_as_percent_of_the_mean_size": 17.8, "mean_absolute_difference_in_changes_between_members_as_percent_of_their_mean_size": 5.8}, "LDA against r²SCAN+rVV10": {"on_each_member's_sign": {"agree": 5, "disagree": 0}, "on_each_pair's_order": {"agree": 7, "disagree": 0, "too_close_to_tell": 3}, "mean_difference": -0.177, "mean_absolute_difference_as_percent_of_the_mean_size": 8.4, "mean_absolute_difference_in_changes_between_members_as_percent_of_their_mean_size": 26.2}, "one-shot HSE06 against r²SCAN+rVV10": {"on_each_member's_sign": {"agree": 5, "disagree": 0}, "on_each_pair's_order": {"agree": 7, "disagree": 0, "too_close_to_tell": 3}, "mean_difference": -0.367, "mean_absolute_difference_as_percent_of_the_mean_size": 17.3, "mean_absolute_difference_in_changes_between_members_as_percent_of_their_mean_size": 12.8}, "HSE06 against r²SCAN+rVV10": {"on_each_member's_sign": {"agree": 4, "disagree": 0}, "on_each_pair's_order": {"agree": 5, "disagree": 0, "too_close_to_tell": 1}, "mean_difference": -0.374, "mean_absolute_difference_as_percent_of_the_mean_size": 17.6, "mean_absolute_difference_in_changes_between_members_as_percent_of_their_mean_size": 15.0}}}, {"quantity": "the film's energy over the compound's usual crystal, in meV per cation", "methods_and_checks": ["Single points, in VASP unless another code is named, on r²SCAN+rVV10 structures that the learned potential PET-MAD searched, at 0 K with static nuclei. One-shot HSE06 is HSE06's energy and levels on r²SCAN+rVV10's orbitals, without self-consistency. r²SCAN+rVV10's bare surface energies, as means over Wulff shapes, against 17 measured on oxides, nearly all by calorimetry on powders: 28% off on average (our mark is 25%), and 7 are too large in size; the changes between them are 79% off (mark 50%), and 37 of 49 go the right way. This missed our marks. The measurements disagree too: monoclinic ZrO2 has 3.45 J/m² by its heat of solution (Radha et al., 2009), and 1.93 by that of adsorbing water (Drazin and Castro, 2015). r²SCAN+rVV10's shifts of the outer atoms, against 18 from diffraction on TiO2, Al2O3, MgO and ZnO: 64% off on average (our mark is 40%), and 12 are too large in size; 16 of 18 have the right sign. This missed our marks. A search with twice the effort, from another seed, found a lower form, by over 0.02 J/m², in 0 of 40 bare films that keep their phase. The largest gain was 0.00 J/m², or 0% of their mean surface energy. The records give the forms so found, but a film with no such start may have missed as much."], "members": [{"member": "3 layers", "note": "A film that we count as having left this phase is 0.40 J/m² lower in r²SCAN+rVV10. Any faces with which it leaves its phase are passed over, so its faces needn't be those that it has at other thicknesses.", "r²SCAN+rVV10": 1870.3, "r²SCAN": 1669.1, "PBEsol": 1580.4, "LDA": 1809.7, "one-shot HSE06": 1520.6, "HSE06": 1514.5}, {"member": "5 layers", "note": "A film that we count as having left this phase is 0.06 J/m² lower in r²SCAN+rVV10.", "r²SCAN+rVV10": 1133.8, "r²SCAN": 998.1, "PBEsol": 969.2, "LDA": 1124.8, "one-shot HSE06": 900.0, "HSE06": 897.0}, {"member": "7 layers", "r²SCAN+rVV10": 816.4, "r²SCAN": 716.2, "PBEsol": 703.2, "LDA": 816.1, "one-shot HSE06": 640.2, "HSE06": 638.7}, {"member": "8 layers", "r²SCAN+rVV10": 732.5, "r²SCAN": 641.1, "PBEsol": 634.9, "LDA": 740.5, "one-shot HSE06": 571.1, "HSE06": 569.8}, {"member": "12 layers", "r²SCAN+rVV10": 526.9, "r²SCAN": 456.6, "PBEsol": 466.0, "LDA": 553.8, "one-shot HSE06": 400.9}], "agreement": {"margin": 3.0, "all methods": {"on_each_member's_sign": {"agree": 5, "disagree": 0}, "on_each_pair's_order": {"agree": 10, "disagree": 0}}, "r²SCAN against r²SCAN+rVV10": {"on_each_member's_sign": {"agree": 5, "disagree": 0}, "on_each_pair's_order": {"agree": 10, "disagree": 0}, "mean_difference": -120.0, "mean_absolute_difference_as_percent_of_the_mean_size": 11.8, "mean_absolute_difference_in_changes_between_members_as_percent_of_their_mean_size": 9.9}, "PBEsol against r²SCAN+rVV10": {"on_each_member's_sign": {"agree": 5, "disagree": 0}, "on_each_pair's_order": {"agree": 10, "disagree": 0}, "mean_difference": -145.0, "mean_absolute_difference_as_percent_of_the_mean_size": 14.3, "mean_absolute_difference_in_changes_between_members_as_percent_of_their_mean_size": 17.0}, "LDA against r²SCAN+rVV10": {"on_each_member's_sign": {"agree": 5, "disagree": 0}, "on_each_pair's_order": {"agree": 10, "disagree": 0}, "mean_difference": -7.0, "mean_absolute_difference_as_percent_of_the_mean_size": 2.1, "mean_absolute_difference_in_changes_between_members_as_percent_of_their_mean_size": 6.2}, "one-shot HSE06 against r²SCAN+rVV10": {"on_each_member's_sign": {"agree": 5, "disagree": 0}, "on_each_pair's_order": {"agree": 10, "disagree": 0}, "mean_difference": -209.0, "mean_absolute_difference_as_percent_of_the_mean_size": 20.6, "mean_absolute_difference_in_changes_between_members_as_percent_of_their_mean_size": 16.8}, "HSE06 against r²SCAN+rVV10": {"on_each_member's_sign": {"agree": 4, "disagree": 0}, "on_each_pair's_order": {"agree": 6, "disagree": 0}, "mean_difference": -233.0, "mean_absolute_difference_as_percent_of_the_mean_size": 20.5, "mean_absolute_difference_in_changes_between_members_as_percent_of_their_mean_size": 17.1}}}, {"quantity": "the film's gap, in eV", "methods_and_checks": ["Single points, in VASP unless another code is named, on r²SCAN+rVV10 structures that the learned potential PET-MAD searched, at 0 K with static nuclei. One-shot HSE06 is HSE06's energy and levels on r²SCAN+rVV10's orbitals, without self-consistency. The crystals' ionisation energies in HSE06, one-shot or self-consistent, against 9 from photoemission on oxides and GaN: 7% off on average (our mark is 10%), and 3 are too large in size; the changes between them are 71% off (mark 50%), and 24 of 27 go the right way. This missed our marks. A search with twice the effort, from another seed, found a lower form, by over 0.02 J/m², in 0 of 40 bare films that keep their phase. The largest gain was 0.00 J/m², or 0% of their mean surface energy. The records give the forms so found, but a film with no such start may have missed as much. One-shot gaps are wider than self-consistent ones by 10% in TiO2, 32% in CeO2, and within 5% of them in our other compounds that had both."], "members": [{"member": "3 layers", "note": "A film that we count as having left this phase is 0.40 J/m² lower in r²SCAN+rVV10. Any faces with which it leaves its phase are passed over, so its faces needn't be those that it has at other thicknesses.", "r²SCAN+rVV10": 3.68, "one-shot HSE06": 4.74, "HSE06": 4.63}, {"member": "5 layers", "note": "A film that we count as having left this phase is 0.06 J/m² lower in r²SCAN+rVV10.", "r²SCAN+rVV10": 4.69, "one-shot HSE06": 5.62, "HSE06": 5.5}, {"member": "7 layers", "r²SCAN+rVV10": 4.8, "one-shot HSE06": 5.97, "HSE06": 5.84}, {"member": "8 layers", "r²SCAN+rVV10": 4.77, "one-shot HSE06": 5.94, "HSE06": 5.8}, {"member": "12 layers", "r²SCAN+rVV10": 4.78, "one-shot HSE06": 5.96}], "agreement": {"margin": 0.05, "all methods": {"on_each_member's_sign": {"agree": 5, "disagree": 0}, "on_each_pair's_order": {"agree": 7, "disagree": 0, "too_close_to_tell": 3}}, "one-shot HSE06 against r²SCAN+rVV10": {"on_each_member's_sign": {"agree": 5, "disagree": 0}, "on_each_pair's_order": {"agree": 7, "disagree": 0, "too_close_to_tell": 3}, "mean_difference": 1.1, "mean_absolute_difference_as_percent_of_the_mean_size": 24.3, "mean_absolute_difference_in_changes_between_members_as_percent_of_their_mean_size": 26.2}, "HSE06 against r²SCAN+rVV10": {"on_each_member's_sign": {"agree": 4, "disagree": 0}, "on_each_pair's_order": {"agree": 5, "disagree": 0, "too_close_to_tell": 1}, "mean_difference": 0.957, "mean_absolute_difference_as_percent_of_the_mean_size": 21.3, "mean_absolute_difference_in_changes_between_members_as_percent_of_their_mean_size": 22.4}}}, {"quantity": "the crystal's ionisation energy through the film's faces, as their mean, in eV", "methods_and_checks": ["Single points, in VASP unless another code is named, on r²SCAN+rVV10 structures that the learned potential PET-MAD searched, at 0 K with static nuclei. One-shot HSE06 is HSE06's energy and levels on r²SCAN+rVV10's orbitals, without self-consistency. The crystals' ionisation energies in HSE06, one-shot or self-consistent, against 9 from photoemission on oxides and GaN: 7% off on average (our mark is 10%), and 3 are too large in size; the changes between them are 71% off (mark 50%), and 24 of 27 go the right way. This missed our marks. A search with twice the effort, from another seed, found a lower form, by over 0.02 J/m², in 0 of 40 bare films that keep their phase. The largest gain was 0.00 J/m², or 0% of their mean surface energy. The records give the forms so found, but a film with no such start may have missed as much. One-shot gaps are wider than self-consistent ones by 10% in TiO2, 32% in CeO2, and within 5% of them in our other compounds that had both."], "members": [{"member": "3 layers", "note": "A film that we count as having left this phase is 0.40 J/m² lower in r²SCAN+rVV10. Any faces with which it leaves its phase are passed over, so its faces needn't be those that it has at other thicknesses.", "r²SCAN+rVV10": 7.08, "one-shot HSE06": 7.82, "HSE06": 7.79}, {"member": "5 layers", "note": "A film that we count as having left this phase is 0.06 J/m² lower in r²SCAN+rVV10.", "r²SCAN+rVV10": 6.87, "one-shot HSE06": 7.62, "HSE06": 7.57}, {"member": "7 layers", "r²SCAN+rVV10": 7.98, "one-shot HSE06": 8.72, "HSE06": 8.72}, {"member": "8 layers", "r²SCAN+rVV10": 8.02, "one-shot HSE06": 8.76, "HSE06": 8.77}, {"member": "12 layers", "r²SCAN+rVV10": 8.02, "one-shot HSE06": 8.76}], "agreement": {"margin": 0.05, "all methods": {"on_each_member's_sign": {"agree": 5, "disagree": 0}, "on_each_pair's_order": {"agree": 7, "disagree": 0, "too_close_to_tell": 3}}, "one-shot HSE06 against r²SCAN+rVV10": {"on_each_member's_sign": {"agree": 5, "disagree": 0}, "on_each_pair's_order": {"agree": 7, "disagree": 0, "too_close_to_tell": 3}, "mean_difference": 0.742, "mean_absolute_difference_as_percent_of_the_mean_size": 9.8, "mean_absolute_difference_in_changes_between_members_as_percent_of_their_mean_size": 0.6}, "HSE06 against r²SCAN+rVV10": {"on_each_member's_sign": {"agree": 4, "disagree": 0}, "on_each_pair's_order": {"agree": 5, "disagree": 0, "too_close_to_tell": 1}, "mean_difference": 0.725, "mean_absolute_difference_as_percent_of_the_mean_size": 9.7, "mean_absolute_difference_in_changes_between_members_as_percent_of_their_mean_size": 4.1}}}, {"quantity": "the mean surface stress, in N/m", "methods_and_checks": ["Single points, in VASP unless another code is named, on r²SCAN+rVV10 structures that the learned potential PET-MAD searched, at 0 K with static nuclei. One-shot HSE06 is HSE06's energy and levels on r²SCAN+rVV10's orbitals, without self-consistency. It hasn't been checked against measurements. A search with twice the effort, from another seed, found a lower form, by over 0.02 J/m², in 0 of 40 bare films that keep their phase. The largest gain was 0.00 J/m², or 0% of their mean surface energy. The records give the forms so found, but a film with no such start may have missed as much."], "members": [{"member": "3 layers", "note": "A film that we count as having left this phase is 0.40 J/m² lower in r²SCAN+rVV10. Any faces with which it leaves its phase are passed over, so its faces needn't be those that it has at other thicknesses.", "r²SCAN+rVV10": 0.08}, {"member": "5 layers", "note": "A film that we count as having left this phase is 0.06 J/m² lower in r²SCAN+rVV10.", "r²SCAN+rVV10": 0.27}, {"member": "7 layers", "r²SCAN+rVV10": -1.84}, {"member": "8 layers", "r²SCAN+rVV10": -1.8}, {"member": "12 layers", "r²SCAN+rVV10": -1.74}]}]}